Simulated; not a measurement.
{"formula": "KGa2Cl7", "space_group": "Pna2_1", "property": "orbital make-up of the electronic states", "method": {"name": "r²SCAN+rVV10, with Löwdin's projections of the states", "program": "our DFT code", "known_error": "In our tests on 61 crystals, our DFT code and VASP agreed within 0.05 eV on a centre and 1 point on a share nine times in ten, but another choice of orbitals often changes a share by 10 to 60% of itself, and typically moves a centre by 0.1 eV, or by 0.3 for an early metal's d and 0.7 for a metal's p."}, "notes": ["Our DFT code projects the states on free atoms' orbitals, made orthogonal by Löwdin's method, and our own script averages over energy, so counts and shares are approximate.", "A shell's centre is the mean energy of the middle 80% of its filled states, over all its element's atoms, and its marks are the means around their 10% and 90% points. Its count includes its share of the bonds, so a formally empty shell has one too.", "Energies are from the valence-band top, and states are counted down to −17 eV. A shell may have gaps between its marks, so its centre is a mean and needn't be a level. Weight in a distant band can pull a mark far out, and the centre too.", "The shares of the highest filled and the lowest empty state are means over any states that are degenerate with them. Those within 0.3 eV can differ, since a flatter band nearby can outweigh that state.", "The rest of the states lies in shells that aren't named, such as most elements' outer s, or in no orbital, as between the atoms. Most metals' empty p shells aren't projected on, so their neighbours' counts and shares take in part of that weight.", "The remaining notes are on the crystal's structure and ground state.", "The gap of a halide in r²SCAN+rVV10 is typically 25 to 35% too narrow, by our tests."], "caution": "The crystal's structure or ground state is in some doubt; see the notes after the results.", "structure": {"cell": {"a": 11.636, "b": 8.72, "c": 10.643}, "sites": [["K", "4a", 0.1151, 0.1197, 0], ["Ga", "4a", 0.1114, 0.6196, 0.1395], ["Ga", "4a", 0.1748, 0.0719, 0.3828], ["Cl", "4a", 0.0054, 0.8102, 0.1979], ["Cl", "4a", 0.0102, 0.1683, 0.3335], ["Cl", "4a", 0.0261, 0.4628, 0.0145], ["Cl", "4a", 0.1604, 0.8665, 0.4968], ["Cl", "4a", 0.2084, 0.5103, 0.2863], ["Cl", "4a", 0.2091, 0.5537, 0.7264], ["Cl", "4a", 0.2462, 0.7488, 0.0184]], "relaxed_in": "r²SCAN+rVV10", "starting_structure": "a calculated one from the Open Quantum Materials Database"}, "values": {"filled_shells": {"K 3p": {"electrons_per_atom": 6.0, "centre_eV": -11.16, "lower_mark_eV": -11.2, "upper_mark_eV": -11.1}, "Ga 4s": {"electrons_per_atom": 0.9, "centre_eV": -7.41, "lower_mark_eV": -14.5, "upper_mark_eV": -4.6}, "Ga 4p": {"electrons_per_atom": 1.5, "centre_eV": null, "lower_mark_eV": null, "upper_mark_eV": -1.7}, "Cl 3p": {"electrons_per_atom": 5.4, "centre_eV": -1.25, "lower_mark_eV": -3.5, "upper_mark_eV": -0.2}}, "shares_within_0.3_eV_of_the_valence_band_top_percent": {"Cl 3p": 99, "the rest": 1}, "shares_within_0.3_eV_of_the_conduction_band_bottom_percent": {"Ga 4s": 42, "Cl 3p": 28, "Ga 4p": 2, "the rest": 28}, "shares_of_the_highest_filled_state_percent": {"Cl 3p": 99, "Ga 4p": 1, "the rest": 1}, "shares_of_the_lowest_empty_state_percent": {"Ga 4s": 39, "Cl 3p": 25, "Ga 4p": 1, "the rest": 35}}, "ground_state": {"method": "r²SCAN+rVV10", "program": "our DFT code", "energy_above_hull_meV_per_atom": 0, "magnetic_order": "none"}, "notes_on_the_results": {"notes": ["Part of Ga 4p lies far down, among the s bands, which pull its lower mark down to −14.5 eV, and can pull its centre too, which comes out at −6.67 eV, so neither is given as a value.", "The highest energy at which K 3p holds most of the states is −11.12 eV, and the next band begins 5.70 eV above that.", "The remaining notes are on the crystal's structure and ground state.", "Learned potentials relaxed some other structures of this formula and put them higher, and DFT didn't calculate them, so one may still be lower."]}, "run_times": {"this_property": ["Our DFT code, r²SCAN+rVV10 single point with density of states (40 atoms, 3×3×3 k-mesh, 210-point k-mesh for the density of states): 4.1 min on 16 vCPUs (AMD EPYC)."]}}